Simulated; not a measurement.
{"formula": "YbMo6Se8", "space_group": "R-3", "property": "Bader charges", "method": {"name": "r²SCAN, with Bader's analysis of the density", "program": "our DFT code", "known_error": "In our tests on over 100 crystals, our DFT code's and VASP's mean charges of an element differed by 0.01 e in the median, and by about 0.3 e at most, in perchlorates, where our DFT code's match a calculation with all the electrons."}, "notes": ["Sites are numbered by element in the order of the structure's list, and are given only where an element's atoms differ by 0.05 e or more.", "A Bader charge is not an oxidation state: in a salt it's usually smaller, and in an alloy it also counts how the atoms share the space.", "Our own script averages the atoms' charges, and gives any maximum of the density on a bond between two like atoms of a non-metal or metalloid to those atoms.", "Electrons between the atoms, as in an electride, count as an atom's unless the density has a maximum there.", "The values leave out spin–orbit coupling.", "The remaining notes are on the crystal's structure and ground state.", "r²SCAN binds trivalent Yb too weakly, by about 0.6 eV for each Yb atom beyond its usual error, and divalent YbCl₂ by 0.4, in our tests against measurement. It also puts Yb's filled 4f levels too high, which narrows the gap of a compound of divalent Yb or closes it."], "caution": "The crystal's structure or ground state is in some doubt; see the notes after the results.", "values": {"mean_charges_e": {"Yb": 1.67, "Mo": 0.83, "Se": -0.83}, "charges_of_unlike_sites_e": {"Se1": -0.79, "Se2": -0.85}, "mean_basin_volumes_Å3": {"Yb": 17.1, "Mo": 14.2, "Se": 26.3}}, "structure": {"cell": {"a": 9.55, "c": 11.864}, "sites": [["Yb", "3a", 0, 0, 0], ["Mo", "18f", 0.0167, 0.1684, 0.4065], ["Se", "6c", 0, 0, 0.2381], ["Se", "18f", 0.0021, 0.6266, 0.749]], "relaxed_in": "r²SCAN", "starting_structure": "a calculated one from the Materials Project"}, "ground_state": {"method": "r²SCAN", "program": "our DFT code", "energy_above_hull_meV_per_atom": 0, "magnetic_order": "ferromagnetic", "kind_of_order_is_decided_in_this_method": false}, "notes_on_the_results": {"notes": ["The remaining notes are on the crystal's structure and ground state.", "The magnetic order is undecided, since the lowest states are too close to rank with confidence. DFT often gives a metal weak moments that the real one lacks, so this one's may not be real.", "The ground state's Fermi level lies about 0.3 eV below a gap of about 1.2 eV, with 2 holes between them for every 15 atoms."]}, "run_times": {"this_property": ["Our DFT code, r²SCAN single point with Bader charges (15 atoms, 324 k-points, spin-polarised): 3.1 min on 16 vCPUs (AMD EPYC)."]}}